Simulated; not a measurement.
{"material": "ZrO2 with La on 12.5% of the cation sites and W on 6.25% of the cation sites, stress-free", "wanted": "its permittivity, stiffness and piezoelectric constants", "series": ["Fluorite oxides with 4 La on cation sites and 2 W on cation sites, in a cell of 32 formula units, stress-free: the host changes", "ZrO2 with 4 X on cation sites and 2 W on cation sites, in a cell of 32 formula units, stress-free: the element X changes", "ZrO2 with 2n La on cation sites and n W on cation sites, in a cell of 32 formula units, stress-free: the number n changes"], "method": "Plane-wave PAW DFT in our DFT code, at 0 K, in a neutral periodic cell of 32 formula units, Zr26La4W2O64, with a smooth cutoff centred at 570 eV (510 in HSE06). Structures were searched with the learned potential PET-MAD, and relaxed on the forces of r²SCAN+rVV10. The cations are in one fixed quasi-random arrangement. The search for the tetragonal phase leans against forms in which Hf and Zr lose their eighth bond, so such a form can lie lower. The cell's edges are relaxed and its angles held, but for the monoclinic one. Values in r²SCAN, PBEsol, LDA and HSE06 are each relaxed again in that functional, on its own lattice. Gaps are between the last filled and the first empty level on four k-points that include Γ, after a search for lower electronic states. Optical permittivities and Born charges are by perturbation theory, on k-points that our DFT code refines. The ions' harmonic response, the stiffness and the Berry phases are by finite differences on the k-point (¼, ¼, ¼), and in HSE06 on those four points.", "definitions": "Permittivities are relative and at fixed strain, stiffnesses are at fixed field, and piezoelectric constants are the proper ones. All are those of one domain, with no part from moving walls, hopping defects or a change of phase. Axes 1, 2 and 3 are x, y and z, which lie along or near each cell's a, b and c. In the polar phase a is the long axis, and c points along the polarisation as counted from the fluorite structure. The tetragonal phase has a cell like the fluorite's, and its fourfold axis is that of its largest shift, which is usually a. d33f is along c, with the plane across it clamped. A mean is a third of the trace. The effective polar frequency is that at which one vibration with all the Born charges' strength would give the ions' part of the permittivity. The shifts are means along axis 3, for a field or a strain along it, and linearity is tested only there. Coordinations are Hoppe's effective ones.", "known_errors": ["Mean errors of r²SCAN+rVV10 against measurements at room temperature, with marks that were set beforehand: monoclinic and polar fluorites' static permittivity, 17% on 4 values (mark 25%); bulk yttria-stabilised zirconia's static permittivity, 21% on 4 values (mark 20%) and 44% on 1 change with doping, which misses; doped tetragonal and cubic films' static permittivity, 41% on 6 values (mark 25%), which misses; yttria-stabilised zirconia's optical permittivity, 9% on 1 value (mark 10%).", "For HfO2 and its alloys alone, the sizes were off by these amounts: static permittivity −31 to +145% (8 values).", "For ZrO2 and its alloys alone, the sizes were off by these amounts: static permittivity −11 to +27% (6 values); optical permittivity +9% (1 value).", "Laboratories differ by up to about half on these permittivities. Stiffnesses, piezoelectric constants, strained films and uncompensated vacancies weren't checked against measurements.", "Against denser k-meshes, in one or two doped cells, the semilocal permittivities, stiffnesses and e33 moved by 0.2% at most, and the shears' e by under 2%, but the one k-point splits tetragonal HfO2's two equal principal values by up to 6%.", "In 16 polar cells VASP, along our DFT code's patterns of shifts, differed on average by 2.9% in the ions' part of ε33, 3.7% in e33 and 0.6% in C33.", "In 3 doped hafnias, the standard deviation between two or three quasi-random arrangements was 0 to 2% in the monoclinic phase's mean static permittivity, 1 to 5% in the polar one's, 18 to 39% in the tetragonal one's and 7 to 43% in e33.", "In 5 doped zirconias, the standard deviation between two or three quasi-random arrangements was 0 to 1% in the monoclinic phase's mean static permittivity, 1 to 10% in the polar one's, 2 to 7% in the tetragonal one's and 3 to 32% in e33."], "doubts": ["Some of these results are doubtful; see the notes after them."], "phases": {"polar orthorhombic (Pca2₁)": {"mean_static_permittivity": {"r²SCAN+rVV10": 29.6, "r²SCAN": 31.2, "PBEsol": 31.1, "LDA": 31.4, "HSE06": 30.8}, "static_permittivity_11_22_33": {"r²SCAN+rVV10": [23.1, 32.9, 32.7], "r²SCAN": [23.6, 35.8, 34.1], "PBEsol": [24.6, 35.4, 33.4], "LDA": [23.3, 34.3, 36.4], "HSE06": [22.8, 36.1, 33.6]}, "mean_optical_permittivity": {"r²SCAN+rVV10": 5.06, "r²SCAN": 5.02, "PBEsol": 5.54, "LDA": 5.55, "HSE06": 4.66}, "e33_C_per_m2": {"r²SCAN+rVV10": -2.06, "r²SCAN": -2.01, "PBEsol": -1.83, "LDA": -2.19, "HSE06": -2.11}, "e31_C_per_m2": {"r²SCAN+rVV10": -2.11, "r²SCAN": -2.73, "PBEsol": -1.86, "LDA": -0.79, "HSE06": -3.22}, "e32_C_per_m2": {"r²SCAN+rVV10": -1.52, "r²SCAN": -1.54, "PBEsol": -1.35, "LDA": -0.73, "HSE06": -1.53}, "e15_C_per_m2": {"r²SCAN+rVV10": -0.22, "r²SCAN": -0.32, "PBEsol": -0.2, "LDA": -0.01, "HSE06": -0.42}, "e24_C_per_m2": {"r²SCAN+rVV10": 0.69, "r²SCAN": 0.49, "PBEsol": 0.69, "LDA": 1.18, "HSE06": 0.17}, "d33_pm_per_V": {"r²SCAN+rVV10": -4.9, "r²SCAN": -4.5, "PBEsol": -4.3, "LDA": -9.4, "HSE06": -5.8}, "d31_pm_per_V": {"r²SCAN+rVV10": -5.7, "r²SCAN": -11.2, "PBEsol": -4.9, "LDA": 2.0, "HSE06": -18.5}, "d32_pm_per_V": {"r²SCAN+rVV10": -0.4, "r²SCAN": 0.7, "PBEsol": -0.4, "LDA": 3.1, "HSE06": 2.7}, "d15_pm_per_V": {"r²SCAN+rVV10": -3.4, "r²SCAN": -6.7, "PBEsol": -3.1, "LDA": 1.7, "HSE06": -11.6}, "d24_pm_per_V": {"r²SCAN+rVV10": 10.0, "r²SCAN": 7.0, "PBEsol": 10.5, "LDA": 22.9, "HSE06": 1.0}, "d33f_pm_per_V": {"r²SCAN+rVV10": -6.61, "r²SCAN": -6.63, "PBEsol": -5.93, "LDA": -7.35, "HSE06": -7.25}, "C11_C22_C33_GPa": {"r²SCAN+rVV10": [279, 326, 326], "r²SCAN": [235, 318, 320], "PBEsol": [274, 315, 322], "LDA": [309, 329, 339], "HSE06": [204, 323, 322]}, "C23_C13_C12_GPa": {"r²SCAN+rVV10": [124, 94, 117], "r²SCAN": [120, 74, 101], "PBEsol": [124, 97, 116], "LDA": [138, 121, 127], "HSE06": [119, 55, 91]}, "C44_C55_C66_GPa": {"r²SCAN+rVV10": [70, 61, 90], "r²SCAN": [66, 51, 84], "PBEsol": [65, 57, 84], "LDA": [62, 62, 92], "HSE06": [66, 46, 82]}, "Hill_bulk_and_shear_moduli_GPa": {"r²SCAN+rVV10": [176, 82], "r²SCAN": [158, 75], "PBEsol": [175, 77], "LDA": [193, 78], "HSE06": [142, 72]}, "gap_eV": {"r²SCAN+rVV10": 2.91, "r²SCAN": 2.94, "PBEsol": 2.53, "LDA": 2.47, "HSE06": 4.1}, "lattice_constants_A": {"r²SCAN+rVV10": [5.349, 5.141, 5.156], "r²SCAN": [5.374, 5.153, 5.172], "PBEsol": [5.33, 5.129, 5.145], "LDA": [5.277, 5.09, 5.107], "HSE06": [5.364, 5.138, 5.157]}, "what_explains_them_in_r²SCAN+rVV10": {"volume_per_cation_site_A3": 35.45, "density_g_per_cm3": 6.322, "by_element": {"La": {"coordination": 6.8, "bond_A": 2.388, "bader_charge_e": 2.16, "mean_born_charge_e": 4.37, "shift_against_O_pm_per_MV_per_cm": 1.62, "shift_against_O_pm_per_percent_of_strain": -2.61}, "Zr": {"coordination": 6.5, "bond_A": 2.145, "bader_charge_e": 2.68, "mean_born_charge_e": 5.4, "shift_against_O_pm_per_MV_per_cm": 1.2, "shift_against_O_pm_per_percent_of_strain": -1.29}, "W": {"coordination": 5.2, "bond_A": 1.907, "bader_charge_e": 3.1, "mean_born_charge_e": 6.5, "shift_against_O_pm_per_MV_per_cm": 1.01, "shift_against_O_pm_per_percent_of_strain": -1.5}, "O": {"coordination": 3.1, "bond_A": 2.129, "bader_charge_e": -1.32, "mean_born_charge_e": -2.67}}, "largest_shear_stress_that_the_held_shape_leaves_GPa": 0.8, "anions'_mean_polar_shift_A": 0.255, "effective_polar_frequency_per_cm": 269, "ions'_part_of_the_permittivity_33": {"linear": 27.7, "between fields of ±1 MV/cm": 27.9}, "with_the_ions_clamped": {"e33_C_per_m2": 0.59, "C33_GPa": 406}, "ions'_part_of_e33_C_per_m2": {"linear": -2.65, "between strains of ±0.5%": -2.66}}}, "tetragonal (P4₂/nmc)": {"mean_static_permittivity": {"r²SCAN+rVV10": 50.7, "r²SCAN": 43.5, "PBEsol": 60.9, "LDA": 35.2, "HSE06": 49.0}, "static_permittivity's_principal_values": {"r²SCAN+rVV10": [25.1, 47.6, 79.3], "r²SCAN": [22.6, 47.5, 60.3], "PBEsol": [27.0, 54.0, 101.6], "LDA": [28.0, 36.5, 41.1], "HSE06": [23.8, 53.9, 69.2]}, "mean_optical_permittivity": {"r²SCAN+rVV10": 5.07, "r²SCAN": 4.99, "PBEsol": 5.55, "LDA": 5.59, "HSE06": 4.65}, "gap_eV": {"r²SCAN+rVV10": 3.36, "r²SCAN": 3.44, "PBEsol": 2.98, "LDA": 2.97, "HSE06": 4.64}, "lattice_constants_A": {"r²SCAN+rVV10": [5.305, 5.175, 5.141], "r²SCAN": [5.358, 5.181, 5.162], "PBEsol": [5.281, 5.161, 5.129], "LDA": [5.182, 5.136, 5.092], "HSE06": [5.346, 5.174, 5.134]}, "share_of_Hf_and_Zr_with_eight_bonds_of_those_that_vacancies_allow": {"r²SCAN+rVV10": 0.62, "r²SCAN": 0.38, "PBEsol": 0.62, "LDA": 0.58, "HSE06": 0.31}, "no_value": {"r²SCAN+rVV10": "It's unstable against some strain, so nothing that rests on its stiffness is given."}, "what_explains_them_in_r²SCAN+rVV10": {"volume_per_cation_site_A3": 35.28, "density_g_per_cm3": 6.352, "by_element": {"La": {"coordination": 7.6, "bond_A": 2.42, "bader_charge_e": 2.16, "mean_born_charge_e": 4.29, "shift_against_O_pm_per_MV_per_cm": 2.36}, "Zr": {"coordination": 6.4, "bond_A": 2.151, "bader_charge_e": 2.69, "mean_born_charge_e": 5.46, "shift_against_O_pm_per_MV_per_cm": 3.12}, "W": {"coordination": 5.1, "bond_A": 1.877, "bader_charge_e": 3.13, "mean_born_charge_e": 6.85, "shift_against_O_pm_per_MV_per_cm": 2.62}, "O": {"coordination": 3.0, "bond_A": 2.132, "bader_charge_e": -1.33, "mean_born_charge_e": -2.7}}, "largest_shear_stress_that_the_held_shape_leaves_GPa": 1.3, "anions'_mean_tetragonal_shift_along_a_b_c_A": [0.28, 0.06, 0.02], "effective_polar_frequency_per_cm": 199, "ions'_part_of_the_permittivity_33": {"linear": 64.5, "between fields of ±1 MV/cm": 71.9}}}, "monoclinic (P2₁/c)": {"mean_static_permittivity": {"r²SCAN+rVV10": 29.7, "r²SCAN": 29.0, "PBEsol": 27.4, "LDA": 25.3, "HSE06": 26.8}, "static_permittivity's_principal_values": {"r²SCAN+rVV10": [19.6, 30.4, 39.0], "r²SCAN": [19.8, 31.2, 36.0], "PBEsol": [20.7, 28.3, 33.3], "LDA": [19.8, 25.7, 30.3], "HSE06": [19.3, 29.8, 31.3]}, "mean_optical_permittivity": {"r²SCAN+rVV10": 4.89, "r²SCAN": 4.85, "PBEsol": 5.32, "LDA": 5.35, "HSE06": 4.49}, "Hill_bulk_and_shear_moduli_GPa": {"r²SCAN+rVV10": [144, 63]}, "gap_eV": {"r²SCAN+rVV10": 3.19, "r²SCAN": 3.23, "PBEsol": 2.79, "LDA": 2.69, "HSE06": 4.38}, "lattice_constants_A": {"r²SCAN+rVV10": [5.466, 5.221, 5.173], "r²SCAN": [5.497, 5.238, 5.188], "PBEsol": [5.444, 5.215, 5.179], "LDA": [5.382, 5.175, 5.136], "HSE06": [5.493, 5.229, 5.174]}, "what_explains_them_in_r²SCAN+rVV10": {"angles_deg": [90.0, 90.0, 96.6], "volume_per_cation_site_A3": 36.66, "density_g_per_cm3": 6.114, "by_element": {"La": {"coordination": 6.9, "bond_A": 2.401, "bader_charge_e": 2.16, "mean_born_charge_e": 4.31, "shift_against_O_pm_per_MV_per_cm": 1.12}, "Zr": {"coordination": 6.1, "bond_A": 2.127, "bader_charge_e": 2.68, "mean_born_charge_e": 5.38, "shift_against_O_pm_per_MV_per_cm": 1.07}, "W": {"coordination": 5.6, "bond_A": 1.907, "bader_charge_e": 3.16, "mean_born_charge_e": 7.19, "shift_against_O_pm_per_MV_per_cm": 0.84}, "O": {"coordination": 2.9, "bond_A": 2.113, "bader_charge_e": -1.32, "mean_born_charge_e": -2.68}}, "largest_shear_stress_that_the_held_shape_leaves_GPa": 1.3, "effective_polar_frequency_per_cm": 267, "ions'_part_of_the_permittivity_33": {"linear": 25.2, "between fields of ±1 MV/cm": 25.2}}}}, "changes": {"from": "ZrO2, stress-free", "the polar phase's mean static permittivity": {"r²SCAN+rVV10": 4.6, "r²SCAN": 5.4, "PBEsol": 4.7, "LDA": 6.9, "HSE06": 6.0, "methods_agree_on_the_sign": "yes"}, "the polar phase's e33, in C/m²": {"r²SCAN+rVV10": -0.4, "r²SCAN": -0.53, "PBEsol": -0.27, "LDA": -0.41, "HSE06": -0.7, "methods_agree_on_the_sign": "yes"}, "the polar phase's d33 with its plane clamped, in pm/V": {"r²SCAN+rVV10": -2.18, "r²SCAN": -2.73, "PBEsol": -1.64, "LDA": -2.59, "HSE06": -3.69, "methods_agree_on_the_sign": "yes"}, "the tetragonal phase's mean static permittivity": {"r²SCAN+rVV10": 2.0, "r²SCAN": -13.3, "PBEsol": 9.4, "LDA": -5.0, "HSE06": -3.3, "methods_agree_on_the_sign": "no"}, "the monoclinic phase's mean static permittivity": {"r²SCAN+rVV10": 9.9, "r²SCAN": 8.9, "PBEsol": 6.8, "LDA": 5.8, "HSE06": 7.6, "methods_agree_on_the_sign": "yes"}}, "r²SCAN+rVV10_structure_of_the_polar_phase": {"cell_A": [[10.698, 0.0, 0.0], [0.0, 10.283, 0.0], [0.0, 0.0, 10.313]], "fractional_positions": {"La": "0.9894 0.0000 0.0048; 0.4985 0.5005 0.4895; 0.5070 0.2462 0.2455; 0.2597 0.4975 0.7485", "Zr": "0.9879 0.9900 0.4973; 0.0138 0.7578 0.7493; 0.0092 0.7528 0.2509; 0.9852 0.4938 0.0023; 0.9868 0.4834 0.5007; 0.0190 0.2548 0.7438; 0.0185 0.2572 0.2536; 0.7720 0.9973 0.7437; 0.7644 0.9887 0.2538; 0.7387 0.7564 0.0089; 0.7386 0.7607 0.5003; 0.7684 0.4849 0.2537; 0.7299 0.2577 0.9965; 0.7401 0.2538 0.5011; 0.4756 0.9930 0.9979; 0.4908 0.9976 0.5020; 0.5131 0.7608 0.2457; 0.4880 0.4933 0.0069; 0.5129 0.2564 0.7548; 0.2593 0.9947 0.7490; 0.2640 0.9835 0.2569; 0.2301 0.7590 0.9997; 0.2246 0.7525 0.4917; 0.2605 0.4927 0.2467; 0.2361 0.2654 0.0040; 0.2398 0.2530 0.5004", "W": "0.7671 0.4902 0.7545; 0.5117 0.7737 0.7453", "O": "0.8538 0.8493 0.8666; 0.8875 0.8556 0.6200; 0.8620 0.8560 0.3774; 0.8718 0.8448 0.1326; 0.9275 0.5784 0.8120; 0.8061 0.5853 0.5924; 0.9215 0.5940 0.3364; 0.8199 0.5930 0.0766; 0.8489 0.3676 0.8688; 0.8877 0.3588 0.6288; 0.8726 0.3505 0.3773; 0.8889 0.3606 0.1245; 0.9235 0.1030 0.8119; 0.8247 0.0892 0.5710; 0.9373 0.0872 0.3211; 0.8054 0.1070 0.0913; 0.6027 0.8685 0.8689; 0.6376 0.9007 0.6287; 0.6139 0.8787 0.3810; 0.6315 0.8997 0.1220; 0.6981 0.6320 0.8269; 0.5763 0.6803 0.6089; 0.6717 0.6435 0.3437; 0.5749 0.6610 0.0733; 0.6169 0.4031 0.8678; 0.6564 0.3898 0.6402; 0.6423 0.3817 0.3720; 0.6382 0.3989 0.1157; 0.6820 0.1544 0.8171; 0.5690 0.1630 0.5721; 0.6848 0.1336 0.3467; 0.5657 0.1604 0.0384; 0.3602 0.8600 0.8741; 0.3987 0.8590 0.6390; 0.3601 0.8418 0.3801; 0.3853 0.8584 0.1260; 0.4539 0.6299 0.8239; 0.3232 0.6117 0.5647; 0.4264 0.5930 0.2862; 0.3186 0.5953 0.0495; 0.3815 0.3554 0.8806; 0.3860 0.3361 0.6237; 0.3481 0.3634 0.3732; 0.3732 0.3704 0.1182; 0.4303 0.0867 0.8179; 0.3191 0.0800 0.5698; 0.4297 0.0625 0.3303; 0.3248 0.0971 0.0826; 0.1196 0.8921 0.8626; 0.1373 0.8829 0.6215; 0.1082 0.8878 0.3725; 0.1421 0.8799 0.1337; 0.1557 0.6602 0.8442; 0.0652 0.6454 0.5822; 0.1698 0.6513 0.3255; 0.0618 0.6569 0.0804; 0.1006 0.3770 0.8818; 0.1286 0.3782 0.6143; 0.1114 0.3907 0.3726; 0.1333 0.4059 0.1224; 0.1831 0.1549 0.8306; 0.0756 0.1438 0.5810; 0.1849 0.1505 0.3305; 0.0857 0.1740 0.0898"}}, "notes_on_the_results": {"doubts": ["In every method the tetragonal cell has distorted with the cell's own period, and only 31 to 62% of the Hf and Zr that could have eight bonds keep them. That can halve its permittivity.", "In r²SCAN+rVV10 the tetragonal cell would deform if it were wholly free, so its permittivity is only that of a held cell. The other methods weren't tested for that.", "The methods disagree widely on the tetragonal phase's mean static permittivity: from 35.2 to 60.9.", "In every method the monoclinic cell lies 36 to 43% of the way from the pure phase to the tetragonal phase, so its permittivity can be far from an undistorted one's."]}, "run_times": ["one phase's search with PET-MAD, and its r²SCAN+rVV10 relaxations in our DFT code, 6 runs (96 atoms): 295 to 522 s each on 8 vCPUs (AMD EPYC, Intel Xeon).", "r²SCAN+rVV10 relaxations and responses to fields and strains, for 3 phases, in our DFT code (96 atoms): 13,810 s on 16 vCPUs (Intel Xeon).", "the phases relaxed again in r²SCAN, in our DFT code, with steps from PET-MAD (96 atoms): 213 s on 8 vCPUs (AMD EPYC).", "r²SCAN relaxations and responses to fields and strains, for 3 phases, in our DFT code (96 atoms): 6,523 s on 16 vCPUs (Intel Xeon).", "the phases relaxed again in PBEsol, in our DFT code, with steps from PET-MAD (96 atoms): 144 s on 8 vCPUs (Intel Xeon).", "PBEsol relaxations and responses to fields and strains, for 3 phases, in our DFT code (96 atoms): 2,679 s on 16 vCPUs (Intel Xeon).", "the phases relaxed again in LDA, in our DFT code, with steps from PET-MAD (96 atoms): 189 s on 8 vCPUs (Intel Xeon).", "LDA relaxations and responses to fields and strains, for 3 phases, in our DFT code (96 atoms): 781 s on 16 vCPUs (AMD EPYC).", "HSE06 relaxations and responses to fields and strains, for 3 phases, in our DFT code (96 atoms): 474 s on one H100."]}